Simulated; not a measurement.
{"formula": "Na4CeY3S8", "space_group": "R-3m", "property": "magnetic ordering temperature, exchange couplings and magnons", "method": {"name": "r²SCAN fit to collinear orders' energies, with a classical Monte Carlo", "program": "The DFT code and UppASD 6.0.2", "known_error": "Our tests had too few crystals with such spins to give its error."}, "notes": ["These values belong to the calculated collinear order, which may well not be the real one, and another order would have others.", "The couplings are from the energies of collinear orders, with the relaxed crystal held. 6 runs were made, in cells of up to 32 atoms. The k-meshes have 24 to 32 points.", "The Curie–Weiss temperature is much rougher than an ordering temperature, and can have the wrong sign where couplings compete.", "With the same couplings, quantum spins S would have mean-field and Curie–Weiss temperatures (S + 1)/S times as large as these classical ones.", "The remaining notes are on the crystal's structure and ground state.", "r²SCAN leaves the 4f electron of trivalent Ce at the Fermi level, which can make an insulator a metal. A partly filled 4f shell has several states in r²SCAN, and a calculation can end in one that is up to 0.1 eV per atom above the lowest.", "Beside the open 4f shell of trivalent Ce, Eu or Yb, the gap in r²SCAN usually opens at the 4f levels, and was 4 to 8 times too narrow in our tests on five oxides.", "r²SCAN can choose the wrong magnetic order, or give one to a crystal that really has none."], "caution": "Some of these results are doubtful; see the notes after them.", "structure": {"cell": {"a": 8.051, "c": 19.861}, "sites": [["Na", "3a", 0, 0, 0], ["Na", "9e", 0.5, 0, 0], ["Ce", "3b", 0, 0, 0.5], ["Y", "9d", 0.5, 0, 0.5], ["S", "6c", 0, 0, 0.2425], ["S", "18h", 0.1624, 0.8376, 0.0898]], "relaxed_in": "r²SCAN", "starting_structure": "a calculated one from the Alexandria database"}, "values": {"curie_temperature_K": null}, "ground_state": {"method": "r²SCAN", "program": "dft", "energy_above_hull_meV_per_atom": 6, "magnetic_order": "ferromagnetic", "kind_of_order_is_decided_in_this_method": false}, "notes_on_the_results": {"notes": ["Those differ slightly, which adds to the error of any difference between the runs, and can by itself fail a check.", "Because of the f moments of Ce, none of the figures below is given as a value.", "They are fitted to E = −Σ J e·e over pairs of unit vectors, so a positive J favours parallel spins. There are 2 couplings, out to 8.1 Å, which take in those of longer bonds. Of the couplings, 1 is too small to tell from none, and taken as none. The fit misses the energies by 0.01 meV per spin, where those energies span 0.19 meV per spin. The spins are Ce 1.0 μB, by the orders' net moments. Spin–orbit coupling is left out, and the functional describes the f moments of Ce badly, so what follows may be far from the truth.", "The chief couplings in meV, each with the first atom's number of such neighbours: Ce–Ce +0.04 (6 at 8.05 Å).", "All of one atom's couplings add up to: Ce +0.26 meV.", "In the model this order is stable against every small turn, so no spiral, canting or other order lies lower.", "In a classical Monte Carlo (UppASD) it orders at 0.49 K, against 1.0 K in mean field. In one direction its order has next to no stiffness, since its layers or chains are hardly coupled or since couplings cancel, and a lone layer or chain of such spins never quite orders. So the Monte Carlo's figure is only an estimate: the temperature at which the order spreads across the finite sample that was simulated, or across one of its layers. Whether and where the real crystal orders would depend on its anisotropy and on quantum fluctuations, which are left out. The Curie–Weiss temperature is +1.0 K for these classical spins.", "Magnons, by UppASD's linear spin-wave theory without anisotropy: their band is 0.79 meV wide, and some spins twist almost freely, at least in one direction, so no stiffness is given for the long waves.", "The remaining notes are on the crystal's structure and ground state.", "The magnetic order is undecided, since the lowest states are too close to rank with confidence. The spins lie 8.1 Å or more apart and hardly couple, so they would be paramagnetic at all but the lowest temperatures."]}, "run_times": {"this_property": ["r²SCAN single point, 2 runs (32 atoms, spin-polarised): 21 s (24 k-points) and 34 s (30 k-points) on 16 vCPUs (Intel Xeon).", "r²SCAN single point, 4 runs (32 atoms, spin-polarised): from 32 s (32 k-points) to 66 s (30 k-points) on 16 vCPUs (Intel Xeon), summing to 3.4 min.", "UppASD, classical Heisenberg Monte Carlo temperature scan with the model's ground state and spin waves (1 spin and 3 couplings per cell, supercells of some thousands of spins): 17 s on 16 vCPUs (Intel Xeon).", "Together these used 73 vCPU-minutes."]}}